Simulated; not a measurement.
{"material": "amorphous Si₅₅B₄₅ oxynitride with 55% N", "family": "silicate glasses and oxynitrides", "design": {"base": "Si", "second": "B", "second_percent": 45, "third": null, "third_percent": 0, "fourth": null, "fourth_percent": 0, "nitrogen": 55}, "nominal_atomic_percent": {"B": 18.81, "N": 32.01, "O": 26.19, "Si": 22.99}, "method": "One cell of this glass, which learned potentials quenched from the melt and DFT then relaxed. One cell's values scatter about the glass's. Springs kept the hot anions from pairing. So fast a quench leaves more disorder than a real glass has, and the composition may really crystallise or unmix. VASP then calculated the cells in r²SCAN+rVV10 at one k-point, without spin. A cell counts as relaxed if no force is over 0.15 eV/Å. A learned potential proposes how the ions follow a strain or a field, and directions in which it slides are pinned. That can leave one cell's modulus a fifth too high. The moduli are Voigt's averages, an upper bound. Neighbours are counted within 1.32 times the cation's usual distance to its three nearest anions, and their means are over the cations. The mean bond length averages each kind of bond's median. The formation energy is from the elements' crystals and molecules, whose runs had their own cutoff and k-meshes, with no correction. The electrons' responses are plain r²SCAN's. The spectrum is of independent electrons on a finer mesh, with the empty bands raised by HSE06's shift. Tauc's line is fitted where α is 30,000 to 200,000 per cm, and no gap is given where it ends well below the cells' lowest transitions. The index is at 633 nm, from ε∞ in a finite field, with that spectrum's dispersion.", "check_against_measurements": {"summary": "Against measurements on dense films and bulk glasses of oxides and oxynitrides, this method's mean error, and its root-mean-square error in a change, were: density 1% low and 5% (45 cases); Young's modulus 18% low and 21% (29 cases); index 1% high and 3% (34 cases); dielectric constant κ 3% low and 37% (76 cases); Tauc gap 13% low and 23% (31 cases, and 1 with no value). Over amorphous materials of all sorts, they were 1% high and 2% for 50 bond lengths, and 1% high and 13% for 53 coordination numbers. No formation energy or thermal conductivity was compared.", "properties": {"density": {"bar": "met", "least_change_taken_as_resolved": "12%"}, "Young's modulus": {"bar": "missed, with an error in a change of 21% (23% among films), against a bar of 11% and 64% for predicting no change", "least_change_taken_as_resolved": "26%"}, "refractive index": {"bar": "missed, with an error in a change of 4.1% among films, against a bar of 3.5% and 19% for predicting no change", "least_change_taken_as_resolved": "7%"}, "dielectric constant κ": {"bar": "missed, with an error in a change of 37% (45% among films), against a bar of 15% and 90% for predicting no change", "least_change_taken_as_resolved": "57%"}, "Tauc gap": {"bar": "missed, with an error in a change of 23%, against a bar of 9% and 39% for predicting no change", "least_change_taken_as_resolved": "26%"}, "mean bond length": {"bar": "missed, with an error in a change of 2.7% among films, against a bar of 2% and 22% for predicting no change", "least_change_taken_as_resolved": "4%"}, "mean coordination number": {"bar": "missed, with an error in a change of 13% (15% among films), against a bar of 10% and 69% for predicting no change", "least_change_taken_as_resolved": "17%"}}}, "caution": "Some of these results are doubtful; see the notes after them.", "atoms_in_the_cell": {"B": 19, "N": 31, "O": 26, "Si": 22}, "density_g_per_cm3": 2.261, "youngs_modulus_gpa": 98.704, "mean_coordination": 3.439, "mean_bond_length_angstrom": 1.581, "formation_energy_ev_per_atom": -1.696, "bulk_modulus_gpa": 63.234, "shear_modulus_gpa": 39.805, "failures": [], "structure_from_the_learned_potential": {"cubic_cell_side_angstrom": 10.713, "positions_angstrom": {"B": [[10.525, 4.611, 4.672], [4.502, 7.789, 9.364], [5.056, 5.885, 4.864], [7.019, 10.629, 0.561], [7.898, 9.794, 6.379], [5.941, 6.555, 0.281], [2.652, 6.49, 8.169], [6.074, 2.954, 7.77], [5.092, 9.022, 0.833], [10.479, 8.643, 9.912], [0.003, 1.835, 3.167], [8.387, 2.677, 7.742], [3.873, 10.164, 9.606], [2.248, 1.626, 4.112], [2.429, 3.782, 8.209], [8.888, 6.558, 3.121], [1.159, 6.424, 3.55], [2.912, 9.417, 2.421], [8.649, 7.535, 5.611]], "N": [[5.673, 0.396, 4.259], [3.209, 0.331, 10.504], [0.656, 4.046, 1.14], [9.801, 7.333, 6.549], [4.032, 8.752, 1.9], [1.41, 2.238, 3.205], [8.647, 7.034, 4.329], [9.205, 6.047, 1.922], [0.264, 4.905, 5.992], [5.396, 4.211, 7.851], [10.129, 1.317, 4.407], [7.756, 0.455, 10.361], [3.532, 7.675, 8.235], [6.208, 10.063, 1.497], [5.193, 6.572, 9.777], [1.053, 1.498, 0.118], [4.69, 9.047, 10.088], [7.328, 2.571, 8.535], [0.502, 5.162, 3.611], [3.013, 5.215, 8.665], [5.493, 2.23, 6.643], [9.54, 7.789, 9.48], [4.81, 6.214, 3.443], [6.047, 8.539, 3.795], [4.736, 4.479, 5.01], [4.576, 9.278, 5.987], [7.524, 8.433, 6.168], [3.086, 1.04, 4.896], [9.418, 2.855, 6.915], [0.702, 9.432, 10.313], [1.426, 7.195, 4.759]], "O": [[8.254, 10.213, 3.526], [1.902, 10.125, 1.917], [2.914, 9.367, 3.904], [9.165, 10.225, 6.045], [5.487, 6.73, 5.819], [3.598, 10.298, 8.261], [5.884, 7.667, 1.152], [9.573, 5.257, 8.284], [1.212, 6.762, 2.209], [2.892, 3.559, 6.823], [0.988, 3.689, 8.325], [2.906, 4.412, 2.886], [1.374, 6.713, 7.579], [5.418, 3.71, 2.38], [3.005, 2.748, 9.053], [7.618, 2.04, 5.059], [9.966, 1.945, 2.041], [6.583, 5.515, 0.849], [9.433, 3.818, 4.41], [1.983, 9.246, 6.366], [7.046, 2.876, 0.61], [3.126, 2.738, 1.038], [6.977, 0.052, 6.678], [9.37, 2.715, 10.242], [4.886, 4.031, 10.436], [0.213, 9.533, 4.228]], "Si": [[4.428, 4.549, 3.32], [0.608, 6.564, 6.136], [4.132, 10.454, 4.789], [4.631, 5.015, 9.167], [10.502, 4.177, 7.435], [6.638, 10.044, 3.216], [7.863, 2.09, 10.193], [2.676, 1.95, 10.381], [1.599, 10.569, 0.325], [2.025, 3.395, 2.008], [9.589, 10.425, 4.491], [9.688, 6.876, 8.185], [5.977, 4.012, 0.895], [6.383, 1.182, 5.655], [10.572, 2.574, 0.613], [3.391, 9.072, 7.24], [4.448, 3.639, 6.47], [5.108, 7.667, 2.703], [0.05, 5.48, 1.966], [1.56, 8.889, 4.838], [9.15, 2.458, 5.19], [5.934, 8.269, 5.51]]}}, "structure_relaxed_by_dft": {"cubic_cell_side_angstrom": 10.711, "positions_angstrom": {"B": [[10.506, 4.618, 4.67], [4.517, 7.795, 9.361], [5.054, 5.882, 4.873], [7.051, 10.601, 0.563], [7.894, 9.79, 6.394], [5.952, 6.538, 0.284], [2.661, 6.498, 8.173], [6.071, 2.958, 7.771], [5.101, 9.032, 0.834], [10.486, 8.639, 9.895], [10.7, 1.832, 3.168], [8.399, 2.647, 7.753], [3.882, 10.164, 9.606], [2.238, 1.64, 4.124], [2.418, 3.808, 8.22], [8.878, 6.589, 3.105], [1.178, 6.423, 3.551], [2.913, 9.409, 2.403], [8.649, 7.542, 5.608]], "N": [[5.668, 0.397, 4.258], [3.204, 0.333, 10.496], [0.642, 4.044, 1.138], [9.806, 7.341, 6.548], [4.044, 8.756, 1.902], [1.396, 2.238, 3.203], [8.642, 7.042, 4.325], [9.209, 6.093, 1.906], [0.256, 4.908, 5.989], [5.4, 4.221, 7.844], [10.121, 1.315, 4.409], [7.799, 0.416, 10.357], [3.54, 7.686, 8.239], [6.219, 10.053, 1.497], [5.204, 6.573, 9.778], [1.034, 1.481, 0.102], [4.704, 9.052, 10.089], [7.322, 2.55, 8.531], [0.481, 5.18, 3.61], [3.014, 5.227, 8.683], [5.475, 2.227, 6.648], [9.521, 7.803, 9.484], [4.812, 6.215, 3.445], [6.062, 8.538, 3.806], [4.734, 4.477, 5.011], [4.574, 9.278, 5.981], [7.52, 8.43, 6.184], [3.08, 1.045, 4.902], [9.427, 2.851, 6.926], [0.774, 9.373, 10.265], [1.448, 7.194, 4.762]], "O": [[8.257, 10.207, 3.532], [1.894, 10.109, 1.903], [2.909, 9.368, 3.9], [9.162, 10.223, 6.051], [5.474, 6.731, 5.828], [3.628, 10.308, 8.257], [5.892, 7.646, 1.158], [9.544, 5.274, 8.283], [1.239, 6.754, 2.2], [2.879, 3.589, 6.823], [0.973, 3.737, 8.347], [2.904, 4.405, 2.889], [1.39, 6.721, 7.57], [5.414, 3.707, 2.38], [2.988, 2.749, 9.045], [7.613, 2.045, 5.076], [9.949, 1.933, 2.035], [6.601, 5.481, 0.821], [9.415, 3.818, 4.418], [1.991, 9.261, 6.363], [7.016, 2.82, 0.602], [3.106, 2.738, 1.025], [6.972, 0.058, 6.688], [9.351, 2.714, 10.242], [4.881, 4.023, 10.429], [0.218, 9.529, 4.225]], "Si": [[4.427, 4.551, 3.326], [0.614, 6.564, 6.136], [4.128, 10.461, 4.789], [4.638, 5.021, 9.162], [10.483, 4.193, 7.438], [6.641, 10.047, 3.223], [7.855, 2.056, 10.176], [2.659, 1.946, 10.368], [1.596, 10.551, 0.31], [2.013, 3.393, 2.011], [9.59, 10.42, 4.498], [9.662, 6.894, 8.18], [5.973, 3.983, 0.89], [6.373, 1.183, 5.657], [10.559, 2.567, 0.611], [3.396, 9.082, 7.24], [4.441, 3.636, 6.474], [5.128, 7.671, 2.709], [0.041, 5.488, 1.964], [1.562, 8.886, 4.841], [9.148, 2.453, 5.203], [5.935, 8.271, 5.519]]}}, "notes_on_the_results": {"known_limit": "Over the 6 cells of amorphous Si₅₅B₄₅ oxynitride with 55% N, 16 of the 115 B atoms have only two neighbours. The learned potential's fast quench often leaves such atoms, so boron's coordination here, and the properties that depend on it, needn't be a real glass's."}, "run_times": ["melt and quench on the learned potential PET-MAD-S 1.6 (with VASP's single points, to correct its pressure), 6 runs (98 to 105 atoms): 2,817 to 6,880 s each on 4 vCPUs (AMD EPYC, Intel Xeon).", "r²SCAN+rVV10 relaxation in VASP, 6 runs (98 to 105 atoms): 265 to 497 s each on 16 vCPUs (AMD EPYC).", "r²SCAN response to a field in VASP, 4 runs (98 to 103 atoms): 1,082 to 2,318 s each on 16 vCPUs (AMD EPYC).", "r²SCAN+rVV10 force constants in VASP, 4 runs (98 to 103 atoms): 363 to 1,189 s each on 16 vCPUs (AMD EPYC).", "r²SCAN+rVV10 elastic constants in VASP, 6 runs (98 to 105 atoms): 460 to 889 s each on 16 vCPUs (AMD EPYC, Intel Xeon).", "HSE06 levels in VASP, 4 runs (98 to 103 atoms): 104 to 277 s each on 16 vCPUs (AMD EPYC).", "r²SCAN optical spectrum in VASP, 4 runs (98 to 103 atoms): 416 to 762 s each on 16 vCPUs (AMD EPYC, Intel Xeon)."]}